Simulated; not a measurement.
{"material": "amorphous SiO₂/largely crystalline HfO₂ with an oxide layer of 50% Dy and 50% Ra", "family": "dipole layers between amorphous silica and largely crystalline hafnia", "design": {"dopant": "Dy", "codopant": "Ra", "share": 50}, "added_cations_1e14_per_cm2": {"Dy": 3.63, "Ra": 3.63}, "method": "Learned potentials made this structure. NEP89 quenched the two films, and PET-MAD relaxed them, and then, with every mass set to 25 u, melted the middle of the stack at 5000 K, held it at 3200 K for 4.5 ps, cooled it to 1400 K in 9 ps and then to 100 K, and relaxed it. r²SCAN in our DFT code at 500 eV (PAW, Γ point, dipole correction) then relaxed it for up to 12 steps, towards 0.12 eV/Å. Atoms tagged 0 stayed where the potentials put them, and those tagged 2 moved as one body. The undoped stacks' and crystalline oxides' values were calculated beforehand in our DFT code, with the same PAW files. A threshold shift is the vacuum step of a blank, which is the same stack with a layer of HfO₂, less this stack's. The learned potential is poor for open 4f shells, so it melted Y in place of Dy, and only the DFT relaxation tells the two apart. There Dy is trivalent, with its 4f electrons held in the core, so their levels are left out of the gap.", "check_against_measurements": "This method missed its check: for six elements, differences between mean shifts were 0.32 V off, where 0.25 was allowed and predicting no change gives 0.44. That supports a large change's direction, and not its size. The other quantities are unchecked. Measured with Dy alone, in other stacks: about −0.25 V from a 1 nm cap, of which an unknown share reached the interface (Van Elshocht et al., Journal of Vacuum Science and Technology B 27, 209, 2009). No measured shift was compared for Ra.", "limits": "There is no silicon channel, gate metal or fixed charge, and the layer was put at the interface by hand. The potentials have no explicit long-range electrostatics. PET-MAD's energies favour large dipoles more than r²SCAN's do, so it probably exaggerates differences between layers. The slab's free faces can set its gap. The melt's height is fixed by an assumed volume for each oxide, which the added thickness mostly repeats.", "note": "This is one small glass. Its step scatters from glass to glass by 0.6 to 1.2 V, depending on the layer, so only the mean of many is a prediction. A state's shares are as our DFT code divides it among the atoms, and another division would give other shares.", "caution": "Some of these results are doubtful; see the notes after them.", "zero_of_the_shifts": "The blank only adds HfO₂ to HfO₂, which should shift nothing, yet its vacuum step lies 0.26 ± 0.05 V from that of the stack with no layer, for an unknown cause. So the zero of these shifts is unsure by about that much, and those from the blank were mostly more negative than the measured ones.", "threshold_shift_of_all_cells_V": {"mean": -0.805, "standard_error": 0.084, "cells": 126, "mean_from_the_stack_with_no_layer": -0.534}, "r2SCAN": {"vacuum_step_hafnia_less_silica_eV": -0.461, "slab_gap_eV": 3.609, "highest_filled_state_shares": {"Si": 0.0, "O": 0.95, "Hf": 0.05, "Dy": 0.0, "Ra": 0.0}, "lowest_empty_state_shares": {"Si": 0.04, "O": 0.57, "Hf": 0.25, "Dy": 0.06, "Ra": 0.08}, "threshold_shift_V": -0.931, "largest_force_left_eV_per_angstrom": 0.089, "dopants": {"Dy": {"effective_coordination_number": 4.66, "oxygen_bond_angstrom": 2.236, "share_of_its_oxygens_on_Si": 0.69, "share_of_its_oxygens_on_Hf": 0.44}, "Ra": {"effective_coordination_number": 6.08, "oxygen_bond_angstrom": 2.827, "share_of_its_oxygens_on_Si": 0.28, "share_of_its_oxygens_on_Hf": 0.76}}, "Si_O_Si_bridges": 42, "oxygens_on_one_Si": 12, "O_O_bonds": 0}, "structure_from_the_learned_potentials": {"cell_angstrom": [10.5, 10.5, 30.0], "elements": "Si O O O O O O O O O Si Si O Si O O O O O Si O O Si Si Si O O Si O O O O O Si Si Si Si O O O Si O Si O O Si O Si O O O O O O O Si Si O O Si O Si Si O O Si O O O O O Si Hf Hf O Hf Hf O O O Hf O Hf O O O O O O O O O O O Hf Hf O O O O O O O O O O O Hf O O O Hf O Hf Hf O Hf O O Hf O Hf Hf O O Hf O O Hf O O Hf Hf O Hf O O O Hf O Hf O O Hf O Dy Ra Ra Dy O O O O O O Ra Dy O Ra O Dy O", "tags": "010010000000111110100001100110100011110101010110101010110010011000011110111212122212222222211122112221121221121212111212122211122111212111121221111111111111111111", "positions_angstrom": [[1.001, 0.464, 6.458], [1.316, 9.5, 10.139], [0.733, 9.462, 5.831], [10.414, 1.648, 6.116], [2.799, 9.11, 12.323], [9.079, 9.995, 8.795], [3.467, 5.588, 7.67], [7.79, 6.24, 5.47], [2.524, 7.428, 5.844], [0.857, 7.606, 7.782], [3.625, 1.691, 6.921], [9.263, 5.832, 6.052], [5.269, 5.172, 14.841], [2.64, 10.006, 11.0], [0.905, 4.993, 12.319], [5.362, 4.268, 11.49], [5.18, 8.134, 12.186], [1.061, 4.887, 8.019], [2.219, 0.912, 11.689], [0.24, 6.236, 8.412], [2.949, 3.075, 7.408], [9.174, 3.035, 8.149], [0.988, 7.881, 6.18], [9.431, 2.068, 11.189], [3.599, 7.736, 12.574], [4.939, 6.402, 5.521], [7.831, 2.153, 6.092], [1.869, 1.013, 13.296], [0.428, 6.369, 10.031], [4.55, 7.909, 7.602], [4.77, 2.046, 10.284], [6.599, 3.22, 8.149], [0.977, 0.293, 8.063], [2.572, 4.368, 8.282], [1.342, 3.445, 12.057], [0.102, 10.339, 9.383], [1.04, 6.465, 11.543], [7.411, 9.004, 10.69], [10.41, 6.859, 5.46], [1.125, 2.507, 13.403], [3.802, 6.824, 6.637], [8.11, 2.193, 10.253], [9.294, 2.764, 6.526], [8.01, 4.714, 9.984], [5.089, 1.95, 6.254], [6.411, 7.758, 11.171], [3.142, 4.144, 9.758], [7.906, 3.385, 9.126], [0.78, 10.43, 13.774], [3.947, 0.714, 8.155], [0.211, 7.538, 12.379], [9.305, 6.053, 7.676], [9.982, 0.516, 10.875], [6.349, 5.993, 7.632], [2.693, 6.695, 11.66], [4.148, 3.466, 10.862], [7.565, 9.588, 9.125], [6.233, 4.165, 5.695], [2.973, 3.366, 12.021], [6.339, 5.727, 6.025], [6.504, 0.295, 8.9], [4.929, 0.674, 9.419], [5.9, 3.904, 15.575], [2.498, 0.951, 6.01], [7.126, 8.416, 8.106], [6.422, 2.822, 6.562], [9.533, 4.225, 5.8], [7.235, 6.737, 12.068], [5.662, 7.147, 9.898], [3.809, 0.786, 17.051], [4.115, 10.035, 10.301], [5.906, 7.376, 8.337], [1.124, 2.252, 20.665], [8.503, 2.694, 20.24], [3.826, 7.283, 14.077], [8.731, 6.841, 24.112], [2.847, 5.436, 19.438], [1.727, 8.096, 22.527], [3.304, 9.598, 20.916], [1.73, 0.121, 22.722], [3.48, 9.508, 23.011], [5.23, 8.096, 22.529], [8.635, 5.832, 16.026], [10.483, 5.692, 24.535], [3.48, 2.885, 24.482], [8.73, 5.369, 22.725], [10.48, 8.131, 24.484], [5.228, 2.845, 22.526], [6.976, 2.884, 24.481], [6.979, 8.134, 24.487], [3.481, 0.445, 24.536], [9.279, 2.79, 18.42], [3.504, 4.245, 20.97], [9.4, 5.448, 17.956], [3.48, 4.256, 23.011], [10.48, 9.506, 23.013], [0.304, 2.932, 10.898], [3.796, 1.737, 19.68], [10.481, 2.883, 24.48], [6.979, 0.444, 24.54], [1.73, 2.846, 22.526], [6.05, 10.198, 15.769], [1.147, 6.414, 19.961], [3.481, 5.694, 24.538], [3.682, 7.147, 19.645], [8.729, 8.096, 22.529], [5.232, 0.12, 22.721], [3.321, 2.589, 17.851], [1.72, 3.27, 19.081], [5.229, 5.37, 22.722], [1.378, 8.726, 18.432], [6.98, 9.506, 23.015], [9.228, 7.811, 19.19], [1.732, 6.841, 24.109], [5.184, 3.077, 20.362], [7.296, 9.409, 20.658], [7.881, 9.491, 15.957], [8.729, 0.12, 22.726], [6.289, 2.562, 14.622], [5.231, 1.591, 24.109], [4.465, 4.13, 18.668], [8.73, 1.592, 24.111], [5.23, 6.841, 24.111], [6.978, 5.695, 24.535], [0.188, 9.297, 20.904], [4.804, 1.166, 15.365], [10.381, 3.726, 20.891], [10.481, 0.444, 24.536], [1.731, 1.593, 24.109], [7.964, 5.306, 14.163], [8.03, 8.75, 14.04], [1.914, 8.313, 20.385], [6.979, 4.257, 23.011], [1.663, 2.653, 16.677], [10.481, 4.257, 23.01], [9.96, 1.169, 20.327], [8.658, 9.989, 17.799], [7.018, 4.151, 20.815], [9.035, 9.709, 19.79], [1.733, 5.371, 22.719], [0.204, 3.868, 17.599], [3.476, 8.135, 24.481], [8.729, 2.846, 22.527], [0.225, 7.06, 18.098], [8.915, 0.606, 15.284], [7.399, 4.542, 12.008], [7.197, 6.669, 20.11], [0.802, 0.097, 16.543], [8.596, 2.68, 14.828], [7.222, 4.159, 16.456], [3.236, 0.972, 14.178], [7.271, 7.383, 16.207], [10.103, 7.29, 16.174], [8.836, 2.532, 12.627], [1.705, 5.477, 17.592], [5.085, 9.943, 19.203], [6.315, 7.059, 14.177], [4.574, 3.1, 16.227], [2.491, 5.157, 14.932], [6.729, 1.787, 19.884], [9.659, 9.289, 12.804], [10.0, 4.132, 15.728]]}, "structure_after_r2SCAN": {"cell_angstrom": [10.5, 10.5, 30.0], "elements": "Si O O O O O O O O O Si Si O Si O O O O O Si O O Si Si Si O O Si O O O O O Si Si Si Si O O O Si O Si O O Si O Si O O O O O O O Si Si O O Si O Si Si O O Si O O O O O Si Hf Hf O Hf Hf O O O Hf O Hf O O O O O O O O O O O Hf Hf O O O O O O O O O O O Hf O O O Hf O Hf Hf O Hf O O Hf O Hf Hf O O Hf O O Hf O O Hf Hf O Hf O O O Hf O Hf O O Hf O Dy Ra Ra Dy O O O O O O Ra Dy O Ra O Dy O", "tags": "010010000000111110100001100110100011110101010110101010110010011000011110111212122212222222211122112221121221121212111212122211122111212111121221111111111111111111", "positions_angstrom": [[1.001, 0.464, 6.458], [1.354, 9.447, 10.093], [0.733, 9.462, 5.831], [10.414, 1.648, 6.116], [2.816, 9.056, 12.323], [9.079, 9.995, 8.795], [3.467, 5.588, 7.67], [7.79, 6.24, 5.47], [2.524, 7.428, 5.844], [0.857, 7.606, 7.782], [3.625, 1.691, 6.921], [9.263, 5.832, 6.052], [5.163, 4.751, 14.696], [2.646, 9.95, 10.996], [0.875, 4.98, 12.34], [5.344, 4.252, 11.481], [5.141, 8.01, 12.19], [1.061, 4.887, 8.019], [2.214, 0.868, 11.649], [0.24, 6.236, 8.412], [2.949, 3.075, 7.408], [9.174, 3.035, 8.149], [0.988, 7.881, 6.18], [9.43, 1.963, 11.217], [3.544, 7.638, 12.545], [4.939, 6.402, 5.521], [7.831, 2.153, 6.092], [1.861, 0.945, 13.264], [0.367, 6.359, 10.032], [4.55, 7.909, 7.602], [4.762, 2.036, 10.277], [6.599, 3.22, 8.149], [0.977, 0.293, 8.063], [2.572, 4.368, 8.282], [1.316, 3.43, 12.064], [0.124, 10.294, 9.381], [0.963, 6.468, 11.561], [7.364, 8.97, 10.687], [10.41, 6.859, 5.46], [1.174, 2.471, 13.396], [3.802, 6.824, 6.637], [8.098, 2.242, 10.315], [9.294, 2.764, 6.526], [8.001, 4.73, 9.943], [5.089, 1.95, 6.254], [6.385, 7.691, 11.17], [3.144, 4.134, 9.744], [7.906, 3.385, 9.126], [0.746, 10.39, 13.708], [3.947, 0.714, 8.155], [0.134, 7.549, 12.388], [9.305, 6.053, 7.676], [10.017, 0.481, 10.812], [6.349, 5.993, 7.632], [2.612, 6.685, 11.575], [4.131, 3.452, 10.857], [7.565, 9.588, 9.125], [6.233, 4.165, 5.695], [2.944, 3.36, 11.992], [6.339, 5.727, 6.025], [6.504, 0.295, 8.9], [4.922, 0.659, 9.427], [5.804, 3.506, 15.454], [2.498, 0.951, 6.01], [7.126, 8.416, 8.106], [6.422, 2.822, 6.562], [9.533, 4.225, 5.8], [7.184, 6.597, 11.99], [5.622, 7.138, 9.878], [3.658, 0.406, 16.962], [4.132, 10.007, 10.302], [5.906, 7.376, 8.337], [0.93, 1.909, 20.607], [8.335, 2.403, 20.129], [3.731, 7.079, 14.022], [8.586, 6.498, 24.045], [2.627, 5.069, 19.36], [1.582, 7.752, 22.46], [3.179, 9.224, 20.844], [1.585, -0.222, 22.655], [3.334, 9.164, 22.944], [5.084, 7.752, 22.462], [8.432, 5.483, 15.965], [10.338, 5.348, 24.468], [3.334, 2.542, 24.415], [8.585, 5.026, 22.658], [10.335, 7.788, 24.417], [5.083, 2.502, 22.459], [6.831, 2.54, 24.414], [6.834, 7.791, 24.42], [3.336, 0.101, 24.469], [9.144, 2.467, 18.317], [3.352, 3.916, 20.901], [9.249, 5.075, 17.826], [3.335, 3.913, 22.944], [10.335, 9.163, 22.946], [0.232, 2.93, 10.947], [3.684, 1.401, 19.581], [10.335, 2.54, 24.413], [6.834, 0.101, 24.473], [1.585, 2.503, 22.459], [6.047, 9.832, 15.841], [0.963, 6.067, 19.944], [3.335, 5.351, 24.471], [3.537, 6.745, 19.57], [8.584, 7.753, 22.462], [5.087, -0.223, 22.654], [3.19, 2.224, 17.763], [1.556, 2.87, 18.997], [5.084, 5.027, 22.655], [1.139, 8.337, 18.413], [6.834, 9.163, 22.948], [8.885, 7.391, 19.31], [1.586, 6.498, 24.042], [5.031, 2.753, 20.281], [7.07, 9.126, 20.707], [7.854, 8.93, 16.022], [8.584, -0.224, 22.659], [6.259, 2.142, 14.57], [5.085, 1.248, 24.042], [4.27, 3.801, 18.582], [8.584, 1.249, 24.044], [5.084, 6.498, 24.044], [6.833, 5.352, 24.468], [0.052, 8.971, 20.844], [4.774, 0.757, 15.355], [10.24, 3.4, 20.823], [10.335, 0.101, 24.469], [1.586, 1.25, 24.042], [7.845, 5.134, 14.066], [7.836, 8.374, 14.025], [1.777, 7.963, 20.333], [6.833, 3.914, 22.944], [1.552, 2.315, 16.561], [10.336, 3.914, 22.943], [9.755, 0.852, 20.288], [8.441, 9.621, 17.869], [6.841, 3.839, 20.74], [8.818, 9.324, 19.833], [1.587, 5.028, 22.652], [0.088, 3.519, 17.47], [3.331, 7.792, 24.414], [8.584, 2.502, 22.46], [-0.127, 6.732, 18.206], [8.941, 0.008, 15.144], [7.398, 4.426, 11.972], [6.521, 6.458, 20.294], [0.874, -0.422, 16.445], [8.521, 2.153, 14.878], [7.12, 3.805, 16.33], [3.236, 0.797, 14.116], [6.98, 6.952, 16.149], [9.638, 7.256, 16.297], [8.846, 2.149, 12.705], [1.486, 5.153, 17.538], [5.018, 9.669, 19.08], [6.153, 6.754, 14.105], [4.539, 2.695, 16.189], [2.477, 4.812, 14.909], [6.581, 1.487, 19.765], [9.475, 9.253, 13.006], [9.823, 3.779, 15.609]]}, "notes_on_the_results": {"known_limit": "Where our DFT code holds a lanthanide's 4f shell in the core, it uses pslibrary's PAW files with an added f projector. That projector was set by agreement with VASP, so a repeat in VASP isn't wholly independent. "}, "run_times": ["melt and quench of 2 cells with the learned potential PET-MAD, 64 runs (162 atoms): 3,016 to 5,166 s each on 4 vCPUs (AMD EPYC, Intel Xeon).", "r²SCAN relaxation in our DFT code, 126 runs (162 atoms): 286 to 3,027 s each on 16 vCPUs (AMD EPYC, Intel Xeon).", "HSE06 single point in our DFT code, 4 runs (162 atoms): 567 to 840 s each on 16 vCPUs (AMD EPYC)."]}